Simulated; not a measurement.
{"fragment": "CH3CH(CH3)C(CH3)CH3", "formula": "C6H13", "face": "Ru(10-15)", "about": "Part of a network of reactions for the thermal atomic layer deposition of Ru on itself. The slab was cut from the crystal at rev-vdW-DF2's lattice (a = 2.711, c = 4.276 Å), and is 7.2 Å thick, with its lowest 50% of atoms held. It has narrow (0001) terraces, between steps of both close-packed sorts. In rev-vdW-DF2's tests of this slab with Cl, CO and an adatom, a finer k-mesh than the energies' moved an energy of adsorption by up to 0.01 eV (0.6%), a wider cell (where the site was the same) by 0.01 eV (0.6%), and more held layers by 0.13 eV (7.0%), where the percentages are of those energies' mean size.", "method": "Plane-wave PAW DFT. rev-vdW-DF2 made the structures and vibrations, from starts that learned potentials proposed, and r²SCAN+rVV10, optB88-vdW and RPBE are single points on those structures. optB88-vdW is close kin to rev-vdW-DF2, so their agreement shows little, and RPBE has no dispersion, so it binds large fragments too weakly. A star marks what is adsorbed. Each fragment is alone in its cell on a clean face, where a film that grows is crowded and rough. Energies are electronic, with no zero-point energy unless they say so. The slab is Ru80, with its lowest 40 atoms held, in a cell of 1.35 nm² by 25 Å, with a dipole correction. Its k-mesh is 2×2 shifted for structures and 3×3 for energies, which are extrapolated from a Gaussian smearing of 0.2 eV. Each energy had a search for lower electronic states. rev-vdW-DF2's also tested for a magnet, and the other methods have spin only where it found one. Free molecules and solids were relaxed in rev-vdW-DF2 too, in cells and meshes of their own, and each method has one cutoff for them and the slab. Atoms count as bonded within 1.22 times the sum of their covalent radii plus 0.1 Å, and hollows of different stacking aren't told apart. Wavenumbers are with the slab held still, so by the reduced mass the stretch of a bond to one of its atoms is too low, by up to about half where that atom is much the lighter.", "search": "The learned potential PET-MAD relaxed 112 starts, which were made by docking it at random sites. It then tried 96 changes to the lowest. Another learned potential relaxed 144 more starts. DFT relaxed 5 of the proposed structures.", "known_errors": ["Against 9 binding energies of H, O and small molecules on Ru, Rh and Ir, derived from measurements, the mean absolute error was 0.33 eV (29% of the mean size) in rev-vdW-DF2, 0.49 (43%) in r²SCAN+rVV10, 0.33 (29%) in optB88-vdW and 0.29 (25%) in RPBE. In rev-vdW-DF2, all of them were too strong. RPBE's error is mostly that of NH₃ and two alkanes, which it binds too weakly or not at all. In rev-vdW-DF2, 7 differences between them of over 0.2 eV (0.61 on average) were 25% off, and 100% had the right sign. So rev-vdW-DF2 missed our pass mark (0.2 eV and 25%, with differences under 50% off and 85% right in sign). Trends between faces are barely tested. No measured case had a halogen, a precursor or a large ligand, or was on Mo or a compound.", "A random 75 early fragments were searched again, about three times as hard and from another seed. In rev-vdW-DF2 that found a state over 0.1 eV lower (3% of a mean formation energy) in 6 of them, by at most 0.8 eV. The larger ones among them had had about 50 to 65 starts on PET-MAD, where later ones have 112."], "first_starts_that_became_something_else_on_PET-MAD": {"CH3CH(CH3)C(CH2)CH3* + H*": 4, "CH3C(CH3)C(CH3)CH3* + H*": 3}, "formation_energy_eV": {"reaction": "6 CH4(g) → CH3CH(CH3)C(CH3)CH3* + 5.5 H2(g)", "rev-vdW-DF2": 2.62, "r²SCAN+rVV10": 2.77, "optB88-vdW": 2.64, "RPBE": 4.97, "range": "2.35 eV, 72% of their mean size (0.15 eV without RPBE)", "signs": "agree"}, "in_rev-vdW-DF2": {"bonded": "C to 1 Ru (×2); H to 1 Ru", "bonds_to_the_slab_Å": {"C5–Ru(s)": [2.15], "C10–Ru(s)": [2.38], "H11–Ru(s)": [1.8]}, "own_bonds_Å": {"C1–C5": 1.52, "C5–C6": 1.52, "C5–C10": 1.51, "C10–H11": 1.24, "C10–C12": 1.53, "C10–C16": 1.53}, "bader_charge_e": -0.08, "bader_charges_e": {"C1": 0.02, "C5": -0.1, "C6": -0.04, "C10": -0.03, "C12": 0.02, "C16": 0.03}, "work_function_eV": {"clean": 4.87, "with_it": 4.08}, "d_band_centre_of_the_bonded_atoms_when_clean_eV": -1.32, "largest_move_of_a_slab_atom_Å": 0.1, "wavenumbers_cm-1": "48 57 64 114 159 192 209 229 247 261 304 352 395 408 417 428 552 672 819 852 895 936 947 959 1020 1026 1069 1095 1132 1192 1237 1306 1339 1351 1364 1373 1400 1409 1423 1433 1440 1450 1501 1577 1677 2548 2795 2866 2872 2935 2944 2955 2957 3004 3015 3020 3026", "poses_and_their_eV_above_it_on_the_structures_mesh": [["C to 1 Ru (×2); H to 1 Ru", 0.0], ["C to 1 Ru", 0.01], ["C to 1 Ru; H to 1 Ru", 0.01], ["C to 1 Ru (×2); H to 1 Ru", 0.11]], "structure_Å": "C1 0.00 0.00 2.21; H2 -0.18 0.02 3.30; H3 -0.87 0.46 1.72; H4 0.03 -1.05 1.89; C5 1.26 0.78 1.87; C6 1.05 2.25 2.16; H7 0.11 2.62 1.70; H8 0.98 2.47 3.24; H9 1.93 2.92 1.87; C10 2.59 0.19 2.26; H11 3.30 0.08 1.26; C12 2.56 -1.24 2.78; H13 3.58 -1.64 2.88; H14 2.07 -1.29 3.77; H15 1.99 -1.93 2.12; C16 3.52 1.07 3.11; H17 3.08 1.23 4.11; H18 3.71 2.05 2.64; H19 4.50 0.58 3.23; Ru(s) 2.14 0.46 -0.06"}, "run_times": ["a search for a fragment's poses with the learned potential PET-MAD (99 atoms): 524 s on 16 vCPUs (Intel Xeon).", "relaxations with a learned potential, and not DFT (99 atoms): 26 s on one shared H100.", "rev-vdW-DF2 relaxation of a slab, 6 runs (80 to 99 atoms): 45 to 412 s each on 16 vCPUs (AMD EPYC, Intel Xeon).", "rev-vdW-DF2 single point on a slab, with a search for lower electronic states, 3 runs (80 to 99 atoms): 31 to 577 s each on 16 vCPUs (AMD EPYC, Intel Xeon).", "r²SCAN+rVV10 single point on a slab, with a search for lower electronic states, 2 runs (80 to 99 atoms): 170 to 268 s each on 16 vCPUs (AMD EPYC).", "optB88-vdW single point on a slab, with a search for lower electronic states, 2 runs (80 to 99 atoms): 45 to 160 s each on 16 vCPUs (AMD EPYC, Intel Xeon).", "RPBE single point on a slab, with a search for lower electronic states, 2 runs (80 to 99 atoms): 39 to 132 s each on 16 vCPUs (AMD EPYC, Intel Xeon).", "rev-vdW-DF2 force constants of an adsorbate by finite differences in the DFT code, 4 runs (99 atoms): 1,070 to 1,962 s each on 16 vCPUs (AMD EPYC, Intel Xeon)."]}